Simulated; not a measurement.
{"formula": "MgTi2Pd9", "space_group": "P4/mmm", "property": "plasma frequency and Fermi velocity", "method": {"name": "r²SCAN", "program": "The DFT code and BoltzTraP2 26.3.1", "known_error": "In our tests on 28 metals, its plasma frequencies missed the measured ones by 13% in the median and were mostly too high, most of all in the magnets Fe and FeSn, at 1.7 and 2.6 times the measured."}, "notes": ["BoltzTraP2 interpolated the bands from 1836 irreducible k-points. The sums over the Fermi surface are at 300 K, without spin–orbit coupling. The plasma frequency is Drude's, unscreened. All electrons are taken to have one mean free path λ, which isn't calculated. Correlations that make electrons heavier are left out."], "values": {"plasma_frequency_eV": 3.48, "rms_fermi_velocity_1e5_m_per_s": 3.46, "resistivity_times_mean_free_path_1e-16_ohm_m2": 16.4, "lowest_plasma_frequency_eV": 2.39, "highest_plasma_frequency_eV": 3.92, "resistivity_times_mean_free_path_along_best_axis_1e-16_ohm_m2": 13.6, "resistivity_times_mean_free_path_along_worst_axis_1e-16_ohm_m2": 27.7}, "structure": {"cell": {"a": 3.911, "c": 11.701}, "sites": [["Mg", "1a", 0, 0, 0], ["Ti", "2g", 0, 0, 0.3286], ["Pd", "1c", 0.5, 0.5, 0], ["Pd", "2e", 0, 0.5, 0.5], ["Pd", "2h", 0.5, 0.5, 0.3369], ["Pd", "4i", 0, 0.5, 0.1733]], "relaxed_in": "r²SCAN", "starting_structure": "a calculated one from the Alexandria database"}, "ground_state": {"method": "r²SCAN", "program": "dft", "energy_above_hull_meV_per_atom": 0, "magnetic_order": "none"}, "notes_on_the_results": {"notes": ["The plasma frequency is 3.92 eV in the ab plane and 2.39 along c, with a root mean square of 3.48. On their own k-mesh, these sums have 0.58 states per eV and atom at the Fermi level.", "The resistivity times λ is 13.6 × 10⁻¹⁶ Ω m² in the ab plane and 27.7 along c, with a harmonic mean of 16.4."]}, "run_times": {"this_property": ["r²SCAN single point with band energies (12 atoms, 256 k-points, bands at 56 k-points): 22 s on 4 vCPUs (AMD EPYC).", "r²SCAN single point with band energies, 10 runs (12 atoms, 256 k-points): from 13 s (bands at 126 k-points) to 29 s (bands at 320 k-points) on 16 vCPUs (AMD EPYC), summing to 3.7 min.", "BoltzTraP2, band interpolation and Boltzmann transport, 5 runs (12 atoms, 8 bands): from 3 s (56 irreducible k-points) to 23 s (1,836 irreducible k-points) on 4 vCPUs (Intel Xeon), summing to 43 s.", "Together these used 63 vCPU-minutes."]}}